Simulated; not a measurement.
{"property": "hyperfine couplings of a paramagnetic defect, as ESR and ENDOR would see them", "host": "diamond", "formula": "C", "defect": "Ag on a site of C", "symbol": "Ag_C", "charge": -2, "spin_S": "1/2", "method": "Every coupling is calculated by DFT, and not measured, in the plane-wave PAW program VASP 6.6.1 (a patched build), with the tensors as in Szász, Hornos, Marsman and Gali (Phys. Rev. B 88, 075202). Each is under its method's name: the screened hybrid HSE06; DD-PBE0, an unscreened hybrid with a share of 1/ε∞ = 0.173 of exact exchange (with ε∞ from r²SCAN in our DFT code); the meta-GGA r²SCAN; or the GGA PBEsol. With less exact exchange a trapped carrier tends to spread further. The cell has 216 sites, on r²SCAN's lattice from our DFT code, with the Γ point alone, a cutoff of 400 eV and the PAW files Ag_sv_GW and C. The starting structure and the spin came from an earlier search over sites, shapes and spins, in r²SCAN and HSE06 in our DFT code. That state was first relaxed more tightly in HSE06 in that program. HSE06 relaxed it at that spin, aiming at forces under 0.05 eV/Å. Each method was then made self-consistent at that one structure and spin, from HSE06's orbitals. The contact term includes VASP's perturbative term for the core's polarisation at Ag and C, which VASP finds with a GGA's potential in every method. The calculation is scalar-relativistic, with no spin–orbit coupling, and so has no g shift and no orbital term. It has no vibrations either. Nuclear spins, moments and abundances are from EasySpin's table, after Stone (IAEA INDC(NDS)-0658 and 0650).", "lab_check": "For transition-metal guests' own nuclei, the method missed its check against 28 measured couplings: HSE06's median error in a coupling's size was 39%, with 8 within 30%. DD-PBE0's was 39%, r²SCAN's 51% and PBEsol's 48%. Even the 16 d³ and d⁵ ions of V to Fe, which have little orbital moment, were all too small in size in HSE06, by 30 to 57%. The 5 d⁷ and d⁸ ions of Co, Ni and Cu, whose orbital term is left out, were all too large, by 15 to 216%. For nuclei other than transition-metal guests' own, the method passed its check against 73 measured couplings of 45 centres: HSE06's median error in a coupling's size was 7%, with 65 within 30%. DD-PBE0's was 7%, r²SCAN's 10% and PBEsol's 19%. HSE06's median error in 16 measured quadrupole couplings' sizes was 8%, and 58 of 71 centres had the point group of their source's model. Signs weren't checked, and many of the measured values were read from abstracts or from others' tables. Another 8 measured centres have no finished calculation.", "known_error": "In tests in HSE06 on a few centres, the largest coupling of the atom with the most spin changed by up to 7% in a cell twice as large (5 centres, in SiC, AlN, Si₃N₄ and HfO₂), by up to 3% with a higher cutoff and finer grids (9 centres), and by under 1% when relaxed further (10). In the first two of those tests, weaker couplings changed by up to 11% and 6%. All of those were at the Γ point. For five more centres in smaller cells of InGaZnO₄, In₂O₃ and ZnO, three of them at a mean-value point, the higher cutoff and finer grids changed none by over 4%. In narrower gaps the spin reaches further, and the errors are larger: for Se⁺ in Si, in PBEsol, 512 sites on a mesh changed the nearest Si's coupling by about 20%, and a weaker one by over a factor of two. Each PAW file was tested on a few small radicals or free ions, against all-electron X2C in PySCF in the same functional, with the coupling's operator by our own code. Each isotope below has VASP's error in a for the worst test with s-like spin, and for the worst with pure p or d spin, whose a comes from polarisation alone, where there was such a test. Those errors are percentages of the all-electron HSE06 value, and a positive one lies on the side away from zero. With p or d spin, much of r²SCAN's and PBEsol's difference from HSE06 in a is this error in the core's treatment, so b and the atoms' spins compare the functionals more fairly. The field gradients weren't tested in that way. Quadrupole couplings of B, Zn, Ga, Ge and In may be somewhat off. Searching 47 defects again, with three times the random moves, found a state that was over 0.1 eV lower at 5 of their 154 stable charges (3%), all in oxides.", "definitions": "Couplings are for H = S·A·I, with the state's whole spin S, and include the sign of the isotope's magnetic moment. The isotropic part a is the contact term. The axial part b is half of the dipolar principal value of largest size, so an axial tensor has a + 2b along its axis and a − b across it. At g = 2, 28.0 MHz splits a line by 1 mT. Vzz is the electric field gradient's principal value of largest size, and η is |Vxx − Vyy|/|Vzz|. In the methods other than HSE06, b and Vzz are from the principal values whose axes lie nearest to HSE06's. An atom's spin is the net spin, in electrons, of all the space that is nearer to it than to any other atom, so a vacancy's is shared among its neighbours. The parts by angular momentum are those within its PAW sphere, which misses much of a diffuse orbital and can take in some of a neighbour's. Places are in Å from the defect's middle. They and the axes are in the Cartesian frame of the primitive cell below. A small v is a vacancy.", "notes": ["Spin lies in the d shell of Ag. Except in high-spin d⁵ and octahedral d³, the missing orbital term can change its couplings by up to a factor of three, or even their sign.", "A list of an atom's neighbours stops at twelve, so more can lie within its range of lengths."], "structure_in_HSE06": {"in_words": "One Ag lies on a 4-fold site of C, with 12 C at 1.90 to 2.59 Å.", "atoms_as_element_x_y_z_spin": ["Ag 0.00 0.00 0.00 0.23", "C 1.06 -1.17 -1.06 0.05", "C -1.17 1.06 -1.06 0.05", "C 1.06 1.06 1.17 0.05", "C -1.10 -1.10 1.10 0.36"]}, "spin_on_all_atoms_by_element": {"HSE06": {"Ag": 0.23, "C": 0.77}, "DD-PBE0": {"Ag": 0.23, "C": 0.78}, "r²SCAN": {"Ag": 0.21, "C": 0.79}, "PBEsol": {"Ag": 0.21, "C": 0.79}}, "isotopes": {"¹⁰⁷Ag": {"I": "1/2", "γ/2π_MHz/T": -1.731, "natural_abundance_percent": 51.839, "tests_on_radicals": {"with pure d spin": {"all_electron_a_in_HSE06_MHz": 108, "VASP's_error_percent": {"HSE06": 2}}, "with s-like spin": {"all_electron_a_in_HSE06_MHz": -1759, "VASP's_error_percent": {"HSE06": 1, "r²SCAN": 1, "PBEsol": 0}}, "VASP's_error_in_b_in_HSE06_percent": 1}}, "¹³C": {"I": "1/2", "γ/2π_MHz/T": 10.708, "natural_abundance_percent": 1.07, "tests_on_radicals": {"with s-like spin": {"all_electron_a_in_HSE06_MHz": 288, "VASP's_error_percent": {"HSE06": 1, "r²SCAN": 9, "PBEsol": 5}}, "with pure p spin": {"all_electron_a_in_HSE06_MHz": 83.2, "VASP's_error_percent": {"HSE06": 5, "r²SCAN": 40, "PBEsol": 19}}, "VASP's_error_in_b_in_HSE06_percent": 3}}}, "about_the_shells": "No symmetry was imposed on the runs. The approximate point group has those of the crystal's operations that keep the nearby atoms within 0.07 Å (0.2 Å in a flexible network, if its bonds match), and the main spins and their couplings within 15%, in HSE06 or on a mesh if one was run. Spins and tensors are averaged over it, since the supercell and its k-point often have less symmetry than the defect. Where they split like nuclei by more than that, the group found is too low. A shell is the nuclei of one element that lie about as far from the defect's middle and whose principal values match within about 5% of the largest, by symmetry or by chance. Its values are their mean, and its place, neighbours and axis are those of one of them. Only the defect's own atoms, those with the most spin and the most strongly coupled are given, and none that lies nearly as close to the defect's image in the next cell. The values are for one frozen structure, whose spin can be gathered on fewer atoms than ESR finds. A real centre that hops or tunnels between like distortions shows their average, and one on another of the host's sites may differ.", "approximate_point_group": "C3v", "shells": [{"nucleus": "¹⁰⁷Ag", "count": 1, "role": "the defect's own", "place_Å": "0.00 0.00 0.00", "from_the_nearest_atom_with_the_most_spin_Å": 1.91, "neighbours": "12 C at 1.90 to 2.59 Å", "spin_on_each_atom": {"HSE06": 0.229, "DD-PBE0": 0.225, "r²SCAN": 0.215, "PBEsol": 0.212}, "spin_in_its_sphere_in_HSE06": {"s": -0.003, "p": 0.046, "d": 0.15, "f": 0.002}, "isotropic_a_MHz": {"HSE06": 41.1, "DD-PBE0": 33.3, "r²SCAN": 41.5, "PBEsol": 6.58}, "core's_part_of_a_in_HSE06_MHz": 7.86, "axial_b_MHz": {"HSE06": -39.3, "DD-PBE0": -38.4, "r²SCAN": -36.4, "PBEsol": -35.8}, "principal_values_in_HSE06_MHz": [80.4, 80.4, -37.5], "axis_of_b_in_HSE06": "0.58 0.58 -0.58"}, {"nucleus": "¹³C", "count": 1, "role": "the one with the most spin in HSE06", "place_Å": "-1.10 -1.10 1.10", "neighbours": "3 C at 1.49 Å and 1 Ag at 1.91 Å", "spin_on_each_atom": {"HSE06": 0.361, "DD-PBE0": 0.349, "r²SCAN": 0.354, "PBEsol": 0.312}, "spin_in_its_sphere_in_HSE06": {"s": 0.018, "p": 0.243}, "isotropic_a_MHz": {"HSE06": 72.7, "DD-PBE0": 63.6, "r²SCAN": 86.5, "PBEsol": 41.9}, "core's_part_of_a_in_HSE06_MHz": -55.1, "axial_b_MHz": {"HSE06": 45.2, "DD-PBE0": 43.9, "r²SCAN": 46.0, "PBEsol": 39.1}, "principal_values_in_HSE06_MHz": [163, 27.5, 27.5], "axis_of_b_in_HSE06": "0.58 0.58 -0.58"}, {"nucleus": "¹³C", "count": 3, "place_Å": "-0.92 -2.74 2.74", "from_the_nearest_atom_with_the_most_spin_Å": 2.32, "neighbours": "4 C at 1.52 to 1.55 Å", "spin_on_each_atom": {"HSE06": 0.027, "DD-PBE0": 0.027, "r²SCAN": 0.028, "PBEsol": 0.026}, "spin_in_its_sphere_in_HSE06": {"s": 0.005, "p": 0.015}, "isotropic_a_MHz": {"HSE06": 32.8, "DD-PBE0": 32.2, "r²SCAN": 35.6, "PBEsol": 31.2}, "core's_part_of_a_in_HSE06_MHz": -2.71, "axial_b_MHz": {"HSE06": 3.18, "DD-PBE0": 3.14, "r²SCAN": 3.32, "PBEsol": 3.01}, "principal_values_in_HSE06_MHz": [39.1, 29.7, 29.5], "axis_of_b_in_HSE06": "0.53 0.60 -0.60"}, {"nucleus": "¹³C", "count": 3, "place_Å": "-0.93 2.67 -2.67", "from_the_nearest_atom_with_the_most_spin_Å": 5.34, "neighbours": "4 C at 1.52 to 1.55 Å", "spin_on_each_atom": {"HSE06": 0.012, "DD-PBE0": 0.012, "r²SCAN": 0.013, "PBEsol": 0.013}, "spin_in_its_sphere_in_HSE06": {"s": 0.002, "p": 0.007}, "isotropic_a_MHz": {"HSE06": 17.4, "DD-PBE0": 17.7, "r²SCAN": 19.4, "PBEsol": 19.0}, "core's_part_of_a_in_HSE06_MHz": -1.1, "axial_b_MHz": {"HSE06": 1.47, "DD-PBE0": 1.48, "r²SCAN": 1.53, "PBEsol": 1.49}, "principal_values_in_HSE06_MHz": [20.3, 16.1, 15.8], "axis_of_b_in_HSE06": "-0.50 0.61 -0.61"}, {"nucleus": "¹³C", "count": 3, "place_Å": "-1.85 -1.85 0.05", "from_the_nearest_atom_with_the_most_spin_Å": 1.49, "neighbours": "4 C at 1.49 to 1.56 Å", "spin_on_each_atom": {"HSE06": -0.004, "DD-PBE0": -0.002, "r²SCAN": -0.005, "PBEsol": 0.003}, "spin_in_its_sphere_in_HSE06": {"s": -0.003, "p": -0.012}, "isotropic_a_MHz": {"HSE06": -19.0, "DD-PBE0": -17.2, "r²SCAN": -18.7, "PBEsol": -12.3}, "core's_part_of_a_in_HSE06_MHz": 2.28, "axial_b_MHz": {"HSE06": -0.52, "DD-PBE0": -0.57, "r²SCAN": -0.52, "PBEsol": -0.7}, "principal_values_in_HSE06_MHz": [-20.1, -18.8, -18.2], "axis_of_b_in_HSE06": "0.71 -0.71 0.00"}, {"nucleus": "¹³C", "count": 3, "place_Å": "-1.17 1.06 -1.06", "from_the_nearest_atom_with_the_most_spin_Å": 3.06, "neighbours": "3 C at 1.47 to 1.49 Å and 1 Ag at 1.90 Å", "spin_on_each_atom": {"HSE06": 0.05, "DD-PBE0": 0.05, "r²SCAN": 0.052, "PBEsol": 0.051}, "spin_in_its_sphere_in_HSE06": {"s": 0.002, "p": 0.032}, "isotropic_a_MHz": {"HSE06": 3.96, "DD-PBE0": 3.19, "r²SCAN": 5.86, "PBEsol": 1.56}, "core's_part_of_a_in_HSE06_MHz": -7.39, "axial_b_MHz": {"HSE06": 6.68, "DD-PBE0": 6.71, "r²SCAN": 7.19, "PBEsol": 6.56}, "principal_values_in_HSE06_MHz": [17.3, -3.15, -2.29], "axis_of_b_in_HSE06": "-0.27 0.68 -0.68"}, {"nucleus": "¹³C", "count": 3, "place_Å": "0.85 2.63 -0.85", "from_the_nearest_atom_with_the_most_spin_Å": 4.64, "neighbours": "4 C at 1.54 to 1.57 Å", "spin_on_each_atom": {"HSE06": 0.008, "DD-PBE0": 0.008, "r²SCAN": 0.009, "PBEsol": 0.009}, "spin_in_its_sphere_in_HSE06": {"s": 0.001, "p": 0.003}, "isotropic_a_MHz": {"HSE06": 10.5, "DD-PBE0": 10.5, "r²SCAN": 11.3, "PBEsol": 9.98}, "core's_part_of_a_in_HSE06_MHz": -0.45, "axial_b_MHz": {"HSE06": 0.76, "DD-PBE0": 0.76, "r²SCAN": 0.79, "PBEsol": 0.76}, "principal_values_in_HSE06_MHz": [12.0, 9.86, 9.66], "axis_of_b_in_HSE06": "-0.09 0.99 0.09"}, {"nucleus": "¹³C", "count": 3, "place_Å": "-3.61 -0.04 3.61", "from_the_nearest_atom_with_the_most_spin_Å": 3.71, "neighbours": "4 C at 1.52 to 1.54 Å", "spin_on_each_atom": {"HSE06": 0.006, "DD-PBE0": 0.006, "r²SCAN": 0.006, "PBEsol": 0.006}, "spin_in_its_sphere_in_HSE06": {"s": 0.001, "p": 0.003}, "isotropic_a_MHz": {"HSE06": 4.82, "DD-PBE0": 4.74, "r²SCAN": 5.49, "PBEsol": 4.52}, "core's_part_of_a_in_HSE06_MHz": -0.66, "axial_b_MHz": {"HSE06": 0.9, "DD-PBE0": 0.9, "r²SCAN": 0.98, "PBEsol": 0.9}, "principal_values_in_HSE06_MHz": [6.63, 3.99, 3.85], "axis_of_b_in_HSE06": "-0.63 0.45 0.63"}], "agreement_between_methods": {"about": "Each is against HSE06. The overlap is 1 − Σ|s − s′|/Σ(|s| + |s′|) over all atoms, and is 1 where their spins are the same. The counts and the mean are over the shells above that have a principal value of 5 MHz or more in HSE06, and the mean is of the changes' sizes, in the principal value whose axis lies nearest to that of HSE06's largest.", "DD-PBE0": {"overlap_of_the_atoms'_spins": 0.98, "shells_with_the_same_sign_of_a": "8 of 8", "same_strongest_shell": true, "mean_change_in_the_largest_principal_value_percent": 4}, "r²SCAN": {"overlap_of_the_atoms'_spins": 0.97, "shells_with_the_same_sign_of_a": "8 of 8", "same_strongest_shell": true, "mean_change_in_the_largest_principal_value_percent": 9}, "PBEsol": {"overlap_of_the_atoms'_spins": 0.94, "shells_with_the_same_sign_of_a": "8 of 8", "same_strongest_shell": true, "mean_change_in_the_largest_principal_value_percent": 18}}, "host_crystal": {"space_group": "Fd-3m", "primitive_cell_Å": ["0.0000 1.7799 -1.7799", "-1.7799 -1.7799 0.0000", "0.0000 1.7799 1.7799"], "supercell_matrix": [[-3, 0, 3], [-3, 0, -3], [-3, -6, -3]], "nearest_image_Å": 10.7}, "run_times": ["a rough start in PBEsol or PBEsol+U, an HSE06 relaxation, and the couplings in HSE06 and then in the three other methods, in VASP (216 atoms): 3,001 s on 16 vCPUs (Intel Xeon)."]}